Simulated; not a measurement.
{"formula": "C4H16I4N2O2Sn", "space_group": "P2_1/c", "property": "electric field gradients and quadrupole couplings", "method": {"name": "r²SCAN+rVV10", "program": "dft", "known_error": "In our tests on 74 crystals, 83 quadrupole couplings of various elements lay typically 10% from the measured ones, and within 25% four times in five, though small ones can be far off."}, "notes": ["The gradients are for atoms at rest. Vzz is the tensor's principal value of largest size. A coupling is the size of eQVzz/h, for the isotope's tabulated quadrupole moment Q (Stone, IAEA, INDC(NDS)-0833, 2021). A site's number counts its element's sites in the structure's order.", "Spin–orbit coupling is left out, which can move the gradients at and beside Sn and I. In our tests it moved some heavy elements' by next to nothing, and Bi's in Bi₂Se₃ by over half.", "Our tests had no ²H, and no ¹⁴N in a molecule. Where water or a CH₃, NH₃ or NH₄ group turns, a measured coupling is an average, and can be far smaller.", "The remaining notes are on the crystal's structure and ground state.", "The gap in r²SCAN+rVV10 is typically 20 to 30% too narrow, by our tests.", "With spin–orbit coupling a gap in r²SCAN+rVV10 is usually too narrow, so it needn't be nearer the real one than the gap without."], "caution": "Some of these results are doubtful; see the notes after them.", "structure": {"cell": {"a": 9.998, "b": 8.929, "c": 8.852, "beta": 100.85}, "sites": [["N", "4e", 0.2789, 0.0722, 0.4712], ["H", "4e", 0.206, 0.0017, 0.4119], ["H", "4e", 0.2393, 0.0504, 0.6956], ["H", "4e", 0.2412, 0.1797, 0.4655], ["H", "4e", 0.2618, 0.704, 0.0968], ["H", "4e", 0.362, 0.0746, 0.4177], ["H", "4e", 0.3862, 0.6706, 0.2642], ["H", "4e", 0.4106, 0.0927, 0.6833], ["H", "4e", 0.4611, 0.7243, 0.5417], ["Sn", "2a", 0, 0, 0], ["C", "4e", 0.3219, 0.0253, 0.635], ["C", "4e", 0.3532, 0.6393, 0.1433], ["O", "4e", 0.4569, 0.6681, 0.0561], ["I", "4e", 0.0249, 0.715, 0.7907], ["I", "4e", 0.3169, 0.0436, 0.0695]], "relaxed_in": "r²SCAN+rVV10", "starting_structure": "a measured one from the Crystallography Open Database"}, "values": {"sites": {"N": {"Vzz_1e21_V_per_m2": 1.46, "asymmetry": 0.7, "isotope": "14N", "quadrupole_coupling_size_MHz": 0.722, "highest_NQR_line_MHz": 0.667}, "H1": {"Vzz_1e21_V_per_m2": 3.0, "asymmetry": 0.03, "isotope": "2H", "quadrupole_coupling_size_MHz": 0.207, "highest_NQR_line_MHz": 0.157}, "H2": {"Vzz_1e21_V_per_m2": 2.66, "asymmetry": 0.07, "isotope": "2H", "quadrupole_coupling_size_MHz": 0.184, "highest_NQR_line_MHz": 0.141}, "H3": {"Vzz_1e21_V_per_m2": 3.01, "asymmetry": 0.02, "isotope": "2H", "quadrupole_coupling_size_MHz": 0.208, "highest_NQR_line_MHz": 0.157}, "H4": {"Vzz_1e21_V_per_m2": 2.62, "asymmetry": 0.06, "isotope": "2H", "quadrupole_coupling_size_MHz": 0.181, "highest_NQR_line_MHz": 0.138}, "H5": {"Vzz_1e21_V_per_m2": 2.81, "asymmetry": 0.03, "isotope": "2H", "quadrupole_coupling_size_MHz": 0.194, "highest_NQR_line_MHz": 0.147}, "H6": {"Vzz_1e21_V_per_m2": 2.65, "asymmetry": 0.07, "isotope": "2H", "quadrupole_coupling_size_MHz": 0.183, "highest_NQR_line_MHz": 0.14}, "H7": {"Vzz_1e21_V_per_m2": 2.69, "asymmetry": 0.08, "isotope": "2H", "quadrupole_coupling_size_MHz": 0.186, "highest_NQR_line_MHz": 0.143}, "H8": {"Vzz_1e21_V_per_m2": 3.96, "asymmetry": 0.13, "isotope": "2H", "quadrupole_coupling_size_MHz": 0.274, "highest_NQR_line_MHz": 0.214}, "Sn": {"Vzz_1e21_V_per_m2": -5.13, "asymmetry": 0.15}, "C1": {"Vzz_1e21_V_per_m2": 4.22, "asymmetry": 0.16}, "C2": {"Vzz_1e21_V_per_m2": 3.96, "asymmetry": 0.28}, "O": {"Vzz_1e21_V_per_m2": -17.2, "asymmetry": 0.83, "isotope": "17O", "quadrupole_coupling_size_MHz": 10.7, "highest_NQR_line_MHz": 2.9}, "I1": {"Vzz_1e21_V_per_m2": 37.0, "asymmetry": 0.29, "Vzz_axis": "at 70° to the line to its nearest atom, an H", "isotope": "127I", "quadrupole_coupling_size_MHz": 615, "highest_NQR_line_MHz": 182}, "I2": {"Vzz_1e21_V_per_m2": 20.0, "asymmetry": 0.34, "Vzz_axis": "at 76° to the line to its nearest atom, an H", "isotope": "127I", "quadrupole_coupling_size_MHz": 333, "highest_NQR_line_MHz": 97.8}}}, "ground_state": {"method": "r²SCAN+rVV10", "program": "dft", "energy_above_hull_meV_per_atom": 85, "magnetic_order": "none"}, "notes_on_the_results": {"notes": ["By Löwdin's projections, I1's p orbital along the axis of Vzz holds 1.59 electrons, and the two across it 1.92 each on average; I2's p orbital along the axis of Vzz holds 1.72 electrons, and the two across it 1.91 each on average. These counts move charge from anions to cations, so they compare only between sites with like neighbours, and to about 0.03 electron. In our tests such counts followed large changes of a gradient, but not always those of about 10%.", "Where the asymmetry is near 1, Vzz's sign and axis say little.", "The remaining notes are on the crystal's structure and ground state.", "The ground state's band edges weren't searched for again with spin–orbit coupling, so its gap with that may be too wide."]}, "run_times": {"this_property": ["r²SCAN+rVV10 single point with electric field gradients (58 atoms, 54 k-points): 21 s on 16 vCPUs (AMD EPYC).", "r²SCAN+rVV10 single point (58 atoms, 54 k-points): 37 s on 16 vCPUs (AMD EPYC).", "Together these used 15 vCPU-minutes."]}}